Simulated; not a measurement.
{"formula": "KPuV2O8", "space_group": "C2/m", "property": "magnetic ordering temperature, exchange couplings and magnons", "method": {"name": "r²SCAN+U (U = 1 eV on Pu and 1 eV on V) fit to collinear orders' energies, with a classical Monte Carlo", "program": "The DFT code and UppASD 6.0.2", "known_error": "Our tests had too few crystals with such spins to give its error."}, "notes": ["These values belong to the calculated collinear order, which may well not be the real one, and another order would have others.", "The couplings are from the energies of collinear orders, with the relaxed crystal held. 10 runs were made, in cells of up to 24 atoms. The k-meshes have 24 to 36 points.", "The Curie–Weiss temperature is much rougher than an ordering temperature, and can have the wrong sign where couplings compete.", "With the same couplings, quantum spins S would have mean-field and Curie–Weiss temperatures (S + 1)/S times as large as these classical ones.", "With a U the couplings and magnons may still be too strong. Classical spins order too low, which can hide that in the temperature.", "The remaining notes are on the crystal's structure and ground state.", "r²SCAN+U can choose the wrong magnetic order, or give one to a crystal that really has none."], "caution": "Some of these results are doubtful; see the notes after them.", "structure": {"cell": {"a": 9.085, "b": 5.864, "c": 7.861, "beta": 92.31}, "sites": [["K", "2a", 0, 0, 0], ["Pu", "2c", 0, 0, 0.5], ["V", "4i", 0.3677, 0, 0.7168], ["O", "4i", 0.2297, 0, 0.5583], ["O", "4i", 0.3013, 0, 0.9037], ["O", "8j", 0.0267, 0.251, 0.3074]], "relaxed_in": "r²SCAN+U (U = 1 eV on Pu and 1 eV on V)", "starting_structure": "a calculated one from the Alexandria database"}, "values": {"curie_temperature_K": null}, "ground_state": {"method": "r²SCAN+U", "program": "dft", "energy_above_hull_meV_per_atom": 51, "magnetic_order": "ferromagnetic", "kind_of_order_is_decided_in_this_method": false}, "notes_on_the_results": {"notes": ["Because of the f moments of Pu, none of the figures below is given as a value.", "They are fitted to E = −Σ J e·e over pairs of unit vectors, so a positive J favours parallel spins. There are 4 couplings, out to 9.4 Å, which take in those of longer bonds. Of the couplings, 2 are too small to tell from none, and taken as none. The fit has no separate term for one bond within that reach, at 9.09 Å, so its coupling is either missing or taken in by others. The fit misses the energies by 0.00 meV per spin, where those energies span 4.9 meV per spin. The spins are Pu 3.0 μB, by the orders' net moments. Spin–orbit coupling is left out, and the functional describes the f moments of Pu badly, so what follows may be far from the truth.", "The chief couplings in meV, each with the first atom's number of such neighbours: Pu–Pu +1.23 (4 at 5.41 Å), −0.41 (2 at 5.86 Å).", "All of one atom's couplings add up to: Pu +4.10 meV.", "In the model this order is stable against every small turn, so no spiral, canting or other order lies lower.", "In a classical Monte Carlo (UppASD) it orders at 5.6 K, against 16 K in mean field. In one direction its order has next to no stiffness, since its layers or chains are hardly coupled or since couplings cancel, and a lone layer or chain of such spins never quite orders. So the Monte Carlo's figure is only an estimate: the temperature at which the order spreads across the finite sample that was simulated, or across one of its layers. Whether and where the real crystal orders would depend on its anisotropy and on quantum fluctuations, which are left out. The Curie–Weiss temperature is +16 K for these classical spins.", "Magnons, by UppASD's linear spin-wave theory without anisotropy: their band is 6.5 meV wide, and some spins twist almost freely, at least in one direction, so no stiffness is given for the long waves.", "The remaining notes are on the crystal's structure and ground state.", "The ground state's moments on plutonium are the spins alone, without the orbital moments that spin–orbit coupling brings. The real moments on plutonium, and their order, may be quite different, or they may vanish.", "The magnetic order is undecided, since the lowest states are too close to rank with confidence."]}, "run_times": {"this_property": ["r²SCAN+U single point, 4 runs (24 atoms, spin-polarised): from 34 s (24 k-points) to 48 s (36 k-points) on 16 vCPUs (Intel Xeon), summing to 2.7 min.", "r²SCAN+U single point, 6 runs (24 atoms, 24 k-points, spin-polarised): 91 s to 1.9 min each on 4 vCPUs (Intel Xeon), summing to 10 min.", "UppASD, classical Heisenberg Monte Carlo temperature scan with the model's ground state and spin waves (1 spin and 3 couplings per cell, supercells of some thousands of spins): 26 s on 16 vCPUs (AMD EPYC).", "Together these used 90 vCPU-minutes."]}}